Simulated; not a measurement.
{"film": "organosilicate glass (SiCOH) with two methyl groups to three Si", "gas": "NH₃", "method": "Plane-wave PAW DFT in VASP 6.6.1, at Γ, in fixed periodic cells with one neutral molecule or atom of the gas. The learned potential PET-MAD-S 1.6, with D3, proposed the sites and paths, and chose the optimiser's steps. Any structure here was then relaxed on r²SCAN+rVV10's own forces, with a cutoff of 400 eV and VASP's standard PAW datasets for most non-metals. Those settings also gave the vibrations, and leave multiple bonds such as N₂'s about 1% too long. Energies are single points at those structures, with more accurate datasets and a cutoff of 600 eV, in r²SCAN+rVV10, rev-vdW-DF2, PBE0-D3(BJ) and r²SCAN. The last lacks long-range dispersion, and any of them may prefer another site or path than the first's. Spin is assumed to be absent. Energies have no zero-point or thermal term, unless they say so.", "cells": "The film is modelled by 5 periodic cells, with no surface, which were chosen from 12 for a low energy and a wide gap. Each was built from chosen groups, with no dangling bond, by Wooten, Winer and Weaire's bond switching on our own rough springs, at a chosen 1.45 g/cm³, so its chemistry is assumed, and a deposited film has more defects. The learned potential PET-MAD-S 1.6 then relaxed each, with or without a brief anneal, and kept whichever of 50 or more local disturbances lowered it, and r²SCAN+rVV10 relaxed it to zero stress. This case tried 5 of them, with their atoms relaxed again in VASP.", "check_against_measurements": "This case has no verdict of its own. r²SCAN+rVV10's medians, with zero-point energy, were compared with measurements by marks that were set beforehand. For He, Ne, H₂, O₂, Ar and N₂ in plain, melt-quenched amorphous SiO₂ they're 0.07 eV from silica glass's heats of solution on average, and five bind too strongly. That passes the mark of 0.1 eV, but is 64% of their mean size, so it shows little more than that they're small. SiO₂ of ordinary density that was built by bond switching does the same.", "known_errors": "These are in r²SCAN+rVV10, with percentages of the values' mean size. A case's cells scatter by 0.12 eV (33%) on average, as a standard deviation, so a median of five is itself rough. In cells of 22 films, nearly all of light elements, eight k-points, relaxing at the final settings, or single points in a second code (our DFT code) each moved the value by at most 0.006 eV (under 2%) on average, as did eight copies of the cell with one molecule, in the learned potential. A harder search from another seed found a site more than 0.05 eV lower in 1 of 30 cells, by 0.38 eV (57% of that one).", "film_alone": {"atoms_in_a_cell": {"Si": 27, "C": 18, "O": 45, "H": 54}, "density_g_per_cm3": 1.61, "median_gap_at_Γ_eV": {"r²SCAN+rVV10": 6.12, "rev-vdW-DF2": 5.34, "PBE0-D3(BJ)": 7.88, "r²SCAN": 6.26}}, "definitions": "A cell's energy of solution is that of moving one molecule or atom from the vacuum to the lowest site found in that cell, and is negative where it binds. The gas has to stay whole, with no new covalent bond, though it may bind to a metal's ion, and H₂O, NH₃, HF and H₂ to any cation. The potential relaxed it from dozens of starts in each cell, and r²SCAN+rVV10 from the lowest few of those. A real film also has rare sites that cells so small lack, which could hold the first of a gas more tightly. The gas's vibrations are harmonic, with the film held. One whose force constant is negative or under 0.05 eV/Å² is listed as soft, and is raised to that wherever it's used. The film's strain energy is that of its atoms as they stand, with the gas taken away, minus the relaxed film's. Two of the film's atoms count as bonded up to 0.33 Å beyond their covalent radii's sum, but not a metal to a metal, Si or Ge, nor two cations that only share an edge. A bond is listed as broken or made only if their distance also changes by more than 0.5 Å.", "cells_with_a_value": 5, "free_gas_in_r²SCAN+rVV10": {"bonds_Å": [1.017, 1.017, 1.018], "wavenumbers_per_cm": [1030, 1650, 1650, 3460, 3580, 3580]}, "median_energy_of_solution_eV": {"r²SCAN+rVV10": -0.41, "rev-vdW-DF2": -0.33, "PBE0-D3(BJ)": -0.38, "r²SCAN": -0.21}, "methods_with_dispersion_agree": {"on_the_sign": true, "spread_eV": 0.08, "as_a_percent_of_r²SCAN+rVV10's": 20}, "r²SCAN+rVV10's_median_with_the_gas's_zero-point_energy_eV": -0.35, "by_cell": {"cell 1": {"energy_above_the_free_gas_eV": {"r²SCAN+rVV10": -0.39, "rev-vdW-DF2": -0.31, "PBE0-D3(BJ)": -0.32, "r²SCAN": -0.17}, "r²SCAN+rVV10": {"zero-point_energy_above_the_free_gas's_eV": 0.06, "gas's_wavenumbers_per_cm": ["soft", 120, 140, 170, 210, 230, 1100, 1640, 1650, 3440, 3550, 3560], "gas's_bonds_Å": [1.019, 1.02, 1.021], "nearest_contacts_Å": "H···H 2.22, H···H 2.39, H···H 2.43, H···O 2.52, H···O 2.61, H···O 2.63", "gas's_Bader_charge": 0.01, "from_its_centre_to_the_untouched_film's_nearest_atom_Å": 2.11, "film's_largest_move_Å": "H 0.55", "film's_strain_energy_eV": 0.04, "film's_bonds_changed": "none", "gas's_atoms_from_its_centre_Å": "N -0.05 -0.05 -0.01; H 0.20 0.40 -0.89; H -0.38 0.70 0.59; H 0.84 -0.36 0.40", "film's_atoms_within_4_Å_of_that_centre": "H 1.00 -1.98 -1.35; H -0.79 -0.18 2.82; H -1.51 -2.57 -0.71; H -1.68 -1.53 2.08; H 2.32 -0.61 2.04; O -2.87 1.00 0.83; O -1.98 2.23 -1.31; O -0.84 -0.62 -3.09; O 2.59 0.73 -1.89; O 0.69 3.05 1.08; C 2.05 -2.08 -1.62; O 2.87 1.67 0.54; O -2.99 -0.19 -1.56; C -1.75 -0.71 2.81; Si -3.09 1.19 -0.75; H 2.64 -2.13 -0.70; Si -2.25 -1.23 -2.57; H 1.25 -1.44 3.19; Si 2.18 2.70 1.57; Si 2.61 -0.69 -2.69; C -1.97 -2.81 -1.67; C 2.28 -1.38 2.81; Si -3.06 0.50 2.37; Si 3.39 1.79 -0.99"}}, "cell 2": {"energy_above_the_free_gas_eV": {"r²SCAN+rVV10": -0.45, "rev-vdW-DF2": -0.41, "PBE0-D3(BJ)": -0.41, "r²SCAN": -0.25}, "r²SCAN+rVV10": {"zero-point_energy_above_the_free_gas's_eV": 0.05, "gas's_wavenumbers_per_cm": [70, 90, 110, 130, 250, 280, 1070, 1640, 1650, 3430, 3550, 3550], "gas's_bonds_Å": [1.02, 1.02, 1.021], "nearest_contacts_Å": "H···O 2.34, H···O 2.45, H···O 2.48, H···O 2.76, H···H 2.88, H···O 2.91", "gas's_Bader_charge": 0.01, "from_its_centre_to_the_untouched_film's_nearest_atom_Å": 3.16, "film's_largest_move_Å": "H 0.19", "film's_strain_energy_eV": 0.02, "film's_bonds_changed": "none", "gas's_atoms_from_its_centre_Å": "N 0.00 -0.07 -0.02; H -0.91 0.37 -0.18; H 0.19 0.04 0.98; H 0.69 0.50 -0.51", "film's_atoms_within_4_Å_of_that_centre": "H -0.70 -2.32 -1.83; H 0.70 2.87 1.13; O 2.78 -1.29 0.95; O -0.22 -0.04 3.28; O 1.46 1.28 -2.71; H -2.35 -1.91 -1.42; O -0.93 0.29 -3.22; O -2.89 1.73 0.46; O 3.29 0.01 -1.30; C -1.71 -2.24 -2.25; O 0.98 -2.25 2.67; Si 2.07 -2.62 1.54; O -1.47 2.14 2.67; O 1.37 -3.46 0.35; H 1.42 -1.83 -2.93; Si 0.07 1.53 -3.48; Si 2.71 0.23 -2.80"}}, "cell 3": {"energy_above_the_free_gas_eV": {"r²SCAN+rVV10": -0.41, "rev-vdW-DF2": -0.33, "PBE0-D3(BJ)": -0.38, "r²SCAN": -0.21}, "r²SCAN+rVV10": {"zero-point_energy_above_the_free_gas's_eV": 0.05, "gas's_wavenumbers_per_cm": ["soft", 90, 100, 150, 210, 290, 1060, 1640, 1640, 3430, 3550, 3550], "gas's_bonds_Å": [1.02, 1.02, 1.021], "nearest_contacts_Å": "H···H 2.44, H···O 2.54, H···H 2.68, N···H 2.72, H···O 2.79, H···O 2.81", "gas's_Bader_charge": 0.0, "from_its_centre_to_the_untouched_film's_nearest_atom_Å": 1.19, "film's_largest_move_Å": "H 2.12", "film's_strain_energy_eV": 0.06, "part_of_that_which_stays_once_the_film_is_relaxed_without_the_gas_eV": 0.04, "film's_bonds_changed": "none", "gas's_atoms_from_its_centre_Å": "N 0.06 -0.04 0.01; H 0.23 0.97 -0.03; H -0.43 -0.26 -0.86; H -0.60 -0.20 0.77", "film's_atoms_within_4_Å_of_that_centre": "H 2.75 -0.41 0.15; H -1.32 -2.46 0.21; H -2.27 1.86 0.35; H 1.84 -1.01 2.10; O 2.00 2.37 -1.20; O 0.02 0.75 -3.44; H -0.69 -3.21 -1.27; C 3.59 0.21 -0.14; C -1.17 -3.41 -0.31; O -0.93 -1.68 3.11; Si 3.12 1.23 -1.58; O 2.50 0.25 -2.74; O -0.39 3.32 -1.67; O -3.08 -1.31 1.72; C 1.81 -0.97 3.19; H 1.64 0.07 3.48; C -2.72 2.74 -0.11"}}, "cell 4": {"energy_above_the_free_gas_eV": {"r²SCAN+rVV10": -0.36, "rev-vdW-DF2": -0.32, "PBE0-D3(BJ)": -0.35, "r²SCAN": -0.2}, "r²SCAN+rVV10": {"zero-point_energy_above_the_free_gas's_eV": 0.06, "gas's_wavenumbers_per_cm": [70, 100, 130, 160, 230, 320, 1050, 1640, 1650, 3440, 3550, 3560], "gas's_bonds_Å": [1.019, 1.019, 1.02], "nearest_contacts_Å": "H···H 2.39, H···O 2.44, H···O 2.47, N···H 2.49, H···O 2.63, H···H 2.81", "gas's_Bader_charge": 0.02, "from_its_centre_to_the_untouched_film's_nearest_atom_Å": 2.44, "film's_largest_move_Å": "H 0.24", "film's_strain_energy_eV": 0.03, "film's_bonds_changed": "none", "gas's_atoms_from_its_centre_Å": "N 0.04 0.05 -0.02; H -0.31 0.24 0.91; H -0.76 -0.02 -0.64; H 0.46 -0.88 0.02", "film's_atoms_within_4_Å_of_that_centre": "H 1.81 1.73 0.51; H 0.91 -1.04 -2.32; H 1.60 1.49 -1.94; H -2.17 -1.85 0.99; O -0.56 -0.48 3.23; O 0.77 -2.45 2.10; O 1.41 -3.13 -0.32; H -0.42 -2.19 -2.65; C 0.66 -2.01 -2.77; Si -0.60 -2.07 2.87; C 2.39 2.60 0.83; H -1.16 0.46 -3.42; C -2.09 -2.49 1.87; H 1.69 3.33 1.25; C 2.27 1.60 -2.80"}}, "cell 5": {"energy_above_the_free_gas_eV": {"r²SCAN+rVV10": -0.51, "rev-vdW-DF2": -0.47, "PBE0-D3(BJ)": -0.47, "r²SCAN": -0.29}, "r²SCAN+rVV10": {"zero-point_energy_above_the_free_gas's_eV": 0.16, "gas's_wavenumbers_per_cm": [170, 210, 240, 380, 730, 780, 1300, 1620, 1630, 3420, 3520, 3550], "gas's_bonds_Å": [1.02, 1.02, 1.023], "nearest_contacts_Å": "N···Si 2.03, H···H 2.21, H···O 2.32, H···O 2.39, N···O 2.47, N···O 2.49", "gas's_Bader_charge": 0.06, "from_its_centre_to_the_untouched_film's_nearest_atom_Å": 2.29, "film's_largest_move_Å": "H 0.68", "film's_strain_energy_eV": 1.14, "film's_bonds_changed": "none", "gas's_atoms_from_its_centre_Å": "N -0.03 -0.04 -0.04; H -0.50 0.87 -0.05; H -0.01 -0.36 0.93; H 0.93 0.10 -0.34", "film's_atoms_within_4_Å_of_that_centre": "Si -0.88 -1.44 -1.25; O -2.21 -1.18 -0.27; O 0.30 -2.42 -0.69; O -0.47 -0.39 -2.46; H -1.81 1.80 -1.57; O 2.38 1.43 -1.58; O 1.00 3.04 -0.09; O -1.28 2.77 1.16; O 2.82 1.48 1.02; H 0.49 1.05 3.20; Si 2.46 2.40 -0.29; H -0.67 2.35 -2.81; C -1.56 2.62 -2.25; O -1.64 -2.59 -2.27; H 1.97 -2.76 1.78; Si 1.43 -3.54 -0.49; H -3.21 0.64 2.04; H 3.16 -2.17 0.59; H -0.72 -0.09 3.81; Si 0.02 3.75 1.00; Si 0.19 -0.40 -3.94"}}}, "run_times": ["r²SCAN+rVV10 relaxation and vibrations of the free gas, in VASP (4 atoms): 650 s on 16 vCPUs (Intel Xeon).", "single points in r²SCAN+rVV10, then rev-vdW-DF2, then r²SCAN, then PBE0-D3(BJ), in VASP, 16 runs (4 to 148 atoms): 165 to 2,418 s each on 16 vCPUs (AMD EPYC, Intel Xeon).", "r²SCAN+rVV10 relaxation of the film alone, in VASP, 13 runs (144 atoms): 234 to 1,457 s each on 16 vCPUs (AMD EPYC, Intel Xeon).", "the search for sites and paths with the learned potential PET-MAD-S 1.6, 5 runs (148 atoms): 6,112 to 10,903 s each on 16 vCPUs (AMD EPYC, Intel Xeon).", "r²SCAN+rVV10 relaxation of the gas at a site, in VASP, 20 runs (148 atoms): 154 to 544 s each on 16 vCPUs (AMD EPYC, Intel Xeon).", "r²SCAN+rVV10 search for the saddle at a top, in VASP, 39 runs (148 atoms): 385 to 3,082 s each on 16 vCPUs (AMD EPYC, Intel Xeon).", "r²SCAN+rVV10 relaxations from both sides of the highest top, in VASP, 5 runs (148 atoms): 741 to 1,775 s each on 16 vCPUs (AMD EPYC).", "single points in r²SCAN+rVV10, in VASP, 10 runs (144 atoms): 263 to 501 s each on 16 vCPUs (AMD EPYC, Intel Xeon).", "r²SCAN+rVV10 vibrations of the gas in the held film, in VASP, 10 runs (148 atoms): 991 to 1,948 s each on 16 vCPUs (AMD EPYC, Intel Xeon)."]}